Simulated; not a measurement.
{"formula": "Mn2Au", "space_group": "I4/mmm", "property": "surface energy and work function", "of": {"face": "(0 0 1)", "termination": "Mn, with Au at 1.43 Å beneath it as cut"}, "method": {"name": "r²SCAN on a slab", "program": "dft", "known_error": "In our r²SCAN tests on four faces of Fe and Ni, work functions were 0.25 to 1.0 eV too low, and Fe's mean surface energy matched measurement; other magnets' are untested."}, "notes": ["The slab was started in the crystal's magnetic order, and no other was tried at the face.", "The surface stress is rough: in our test on one face of a metal, it went from 0.8 to 1.9 N/m with the mesh and the thickness.", "The moments are sizes, for each element's outermost atoms, however deep those lie. Each is within a sphere whose radius is about 0.4 of its atom's shortest bond, so a change in that bond at the face changes the value by that alone.", "The cut breaks 36.2 Mn–Mn (2.73 Å) and 18.1 Mn–Au (2.81 Å) bonds per nm², for the two new faces together.", "The slab is bare and stoichiometric. A learned potential (PET-OMat) chose its cut and starting positions, from which r²SCAN relaxed it. A reconstruction may have been missed, and no other thickness was tried.", "The values leave out spin–orbit coupling.", "The remaining notes are on the crystal's structure and ground state.", "r²SCAN can give a metal moments that are too large, or that the real one lacks, and can choose the wrong order.", "r²SCAN's large moments on Mn made several metals' volumes over 5% too large in our tests."], "structure": {"cell": {"a": 3.324, "c": 8.479}, "sites": [["Mn", "4e", 0, 0, 0.3316], ["Au", "2a", 0, 0, 0]], "relaxed_in": "r²SCAN", "starting_structure": "a measured one from the Crystallography Open Database", "slab": {"atoms": 12, "thickness_A": 17.0, "surface_cell": {"a": 3.32, "b": 3.32, "gamma": 90.0}}}, "values": {"surface_energy_J_per_m2": 1.66, "work_function_eV": 3.15, "tensile_surface_stress_averaged_over_directions_N_per_m": 0.4, "outer_atoms_move_out_from_slab_middle_A": {"Mn": -0.08}, "moment_within_spheres_of_topmost_atoms_μB": {"Mn": 4.27}, "their_moment_within_spheres_in_the_crystal_μB": {"Mn": 3.99}}, "ground_state": {"method": "r²SCAN", "program": "dft", "energy_above_hull_meV_per_atom": 0, "magnetic_order": "antiferromagnetic"}, "notes_on_the_results": {"notes": ["Another cut of this face gives 1.93 J/m²."]}, "run_times": {"this_property": ["The learned potential PET-OMat, first guess at the structure, which DFT may not use (3 atoms): 10 s on 4 vCPUs (AMD EPYC).", "The learned potential PET-OMat, screening and relaxations of candidate slabs, 3 runs (at most 96 atoms): from 31 s (1 face) to 1.9 min (12 faces) on 16 vCPUs (AMD EPYC), summing to 2.9 min.", "r²SCAN relaxation in a fixed cell, 4 runs (spin-polarised, cell with vacuum): from 18 s (12 atoms, 121 k-points, 5 steps) to 72 s (24 atoms, 66 k-points, 4 steps) on 16 vCPUs (AMD EPYC), summing to 3.0 min.", "r²SCAN single point, 5 runs (spin-polarised): from 20 s (12 atoms, 289 k-points, cell with vacuum) to 87 s (24 atoms, 153 k-points, cell with vacuum) on 16 vCPUs (AMD EPYC), summing to 4.9 min.", "r²SCAN single point, 3 runs (3 atoms, spin-polarised): from 67 s (4,032 k-points) to 94 s (6,069 k-points) on 4 vCPUs (AMD EPYC), summing to 4.0 min.", "Together these used 3.2 vCPU-hours.", "These runs were for 4 cuts of its faces together."]}}